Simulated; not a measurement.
{"formula": "Na3TlBr6", "space_group": "P2_1/c", "property": "lattice thermal conductivity", "of": {"temperature_K": 300}, "method": {"name": "the phonons' Boltzmann equation with three-phonon, four-phonon and isotope scattering, and wave-like tunnelling between branches, on forces from r²SCAN+rVV10", "program": "The DFT code, phono3py 4.13 and FourPhonon 1.3, with our own scripts for the force constants", "known_error": "In our tests near 300 K, some in PBEsol, crystals that were too anharmonic for this method or had imaginary modes came out at 0.3 to 4 times the measured value."}, "notes": ["The crystal is taken as perfectly ordered, and any mixing of its elements on one kind of site, as in a solid solution, would usually lower the conductivity, and greatly if their masses differ widely.", "An element's sites are numbered in the order in which the structure lists them.", "Wavevectors q are in the reciprocal axes of the conventional cell.", "The vibrations are calculated without spin–orbit coupling, which can shift them with such heavy atoms.", "The remaining notes are on the crystal's structure and ground state.", "The gap of a halide in r²SCAN+rVV10 is typically 25 to 35% too narrow, by our tests."], "caution": "Some of these results are doubtful; see the notes after them.", "values": {"conductivity_W_per_m_K": null}, "structure": {"cell": {"a": 7.007, "b": 7.637, "c": 12.585, "beta": 122.99}, "sites": [["Na", "2a", 0, 0, 0], ["Na", "4e", 0.2027, 0.1012, 0.7439], ["Tl", "2d", 0.5, 0, 0.5], ["Br", "4e", 0.1092, 0.1766, 0.4295], ["Br", "4e", 0.2576, 0.6892, 0.4235], ["Br", "4e", 0.4108, 0.0564, 0.2588]], "relaxed_in": "r²SCAN+rVV10", "starting_structure": "a calculated one from the Alexandria database"}, "ground_state": {"method": "r²SCAN+rVV10", "program": "dft", "energy_above_hull_meV_per_atom": 21, "magnetic_order": "none"}, "notes_on_the_results": {"notes": ["The conductivity isn't settled, since at 300 K the calculated widths of its phonons are on average 19.5% of their frequencies, counting none as over 100%, and we trust this perturbation theory only up to 8%. The fitted force constants give no imaginary phonon.", "The solution itself came to 0.34 W/(m K), as a mean over directions. That and the figures below may be far off, and count as no values. In our tests, crystals that were too anharmonic mostly came out at 0.4 to 0.9 times their measured conductivities, but CuI at 4 times. The force constants were fitted to the forces in 70 randomly displaced supercells, with Born charges found by perturbation theory with r²SCAN.", "By direction, the solution came to 0.30 W/(m K) along a, 0.34 along b and 0.34 along c, and its principal values are 0.30, 0.34 and 0.37. The lowest lies 11° from a.", "The heat capacity is 1.43 MJ/(m³ K). In displacements as large as classical thermal motion's, the cubic forces are 30% of the harmonic ones. The strongest bonds set that figure, which says little of a loosely held atom. Over all the modes, most of which carry little heat, the phonons' widths are on average 19.5% of their frequencies. Four-phonon collisions make 30% of the scattering of those that carry the heat.", "Half of the heat is carried by phonons below 20 cm⁻¹, and nine tenths below 111, in a spectrum that reaches 212. Half is carried by free paths of over 3.2 nm, in modes that hold 0.61% of the heat capacity. Half is carried by phonons that are faster than 1.3 km/s, and half by those that live longer than 2.4 ps. These medians follow whichever modes still carry the heat, so more scattering can raise them.", "By frequency, in steps of 20 cm⁻¹ from zero, the shares of the heat are 51, 20, 8, 7, 4, 2, 2, 2 and 2%, with 4% above 180. By branch, counted from the lowest at each wavevector, the first 6 carry 26, 20, 12, 7, 3 and 2%, and the other 54 together 31%.", "These are the 8 modes with the largest shares of the heat on this mesh of 315 wavevectors, each with its number of equivalent wavevectors, its frequency, speed and lifetime, and their joint share: branch 3 at q = (0, 0, 1/5), ×2, 17 cm⁻¹, 2.6 km/s, 7.7 ps, 4.0%; branch 1 at q = (0, 0, 1/5), ×2, 7 cm⁻¹, 1.4 km/s, 26 ps, 4.0%; branch 1 at q = (1/9, 0, −1/5), ×2, 7 cm⁻¹, 1.5 km/s, 22 ps, 3.5%; branch 3 at q = (1/9, 0, 0), ×2, 16 cm⁻¹, 2.4 km/s, 5.7 ps, 2.5%; branch 4 at q = (0, 1/7, 1/5), ×4, 24 cm⁻¹, 2.4 km/s, 2.7 ps, 2.2%; branch 2 at q = (1/9, 0, 0), ×2, 9 cm⁻¹, 1.5 km/s, 12 ps, 2.1%; branch 2 at q = (1/9, 1/7, −1/5), ×4, 12 cm⁻¹, 1.4 km/s, 8.2 ps, 2.0%; branch 2 at q = (1/9, 1/7, 0), ×4, 13 cm⁻¹, 1.6 km/s, 5.8 ps, 2.0%. The modes nearest Γ also stand for the longer waves that the mesh misses, so their shares, and those of the lowest frequencies, depend on the mesh. The four-phonon rates are sampled at random, so the lifetime and share of a mode that is scattered mostly that way can be far off.", "It would be 15% higher without four-phonon scattering, the same with one isotope of each element, and the same by relaxation times. Tunnelling between modes gives 68% of it, or 0.23 W/(m K), which is left out of the shares of the heat above. Our own correction for the longest sound waves, which phono3py's mesh samples poorly, gives 5% of the conductivity. In grains of 100 nm, whose walls scatter every phonon, it is 0.33 W/(m K), or 97% as much. That includes 0.23 W/(m K) of tunnelling, which was calculated again with the walls' scattering added to the modes' widths. Of the heat in those grains, tunnelling aside, half is carried below 22 cm⁻¹ and nine tenths below 118, and the lowest three branches carry 55%. With tunnelling, the conductivity within such a grain is 0.30 W/(m K) along a, 0.34 along b and 0.33 along c. Tunnelling isn't calculated again for the mean values without four-phonon scattering and with one isotope of each element, but is held at 0.23 W/(m K).", "By the fitted force constants, the lowest optical mode at Γ is 20 cm⁻¹, with 72% of its kinetic energy on Br (38% on Br1 and 29% on Br2) and 20% on Tl; and the lowest mode of the waves that double the cell, at q = (0, 0, 1/2), is 18 cm⁻¹, moving the atoms mostly along a, with 64% of its kinetic energy on Br (25% on Br1 and 20% on Br2) and 28% on Tl. Under 40 cm⁻¹ the fit can be off by tens of cm⁻¹, and can hide a weak instability. A mode can be low because its atoms are heavy, so these shares needn't show which atom is held most loosely.", "At 300 K its phonons are strongly damped. Heat then also shifts their frequencies, which is left out, and can change the value by a third or more.", "A separate calculation of its harmonic spectrum, by frozen waves, found no imaginary mode at its own wavevectors.", "The remaining notes are on the crystal's structure and ground state.", "Learned potentials relaxed some other structures of this formula and put them higher, and DFT didn't calculate them, so one may still be lower."]}, "run_times": {"this_property": ["Drawing of randomly displaced supercells: 2 s on 4 vCPUs (AMD EPYC).", "r²SCAN+rVV10 single point, 74 runs: from 4 s (60 atoms, 2 k-points) to 29 s (100 atoms, 4 k-points) on 16 vCPUs, summing to 13 min.", "r²SCAN DFPT permittivity and Born charges with their ground state (20 atoms, 36 k-points, further k-points of its own for the field's response): 15 s on 16 vCPUs (AMD EPYC).", "phono3py and FourPhonon, phonon Boltzmann transport with three-phonon scattering and randomly sampled four-phonon processes, after a fit of force constants to given forces (20 atoms, 315 three-phonon q-points): 5.8 min on 16 vCPUs (Intel Xeon).", "Together these used 5.1 vCPU-hours."]}}